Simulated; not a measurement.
{"formula": "V2SiO5", "space_group": "Fddd", "property": "shifts of the vibrations at Γ with pressure", "method": {"name": "harmonic modes at Γ, from force constants by displacements in r²SCAN+U, in cells with 2% less and more volume, with the shape and atoms relaxed, in the same magnetic order", "program": "The DFT code, with our own scripts for the modes and their slopes", "known_error": "We haven't tested a magnet's slopes against measurement, but in 14 insulators without moments, half of 62 measured slopes, all under 10 cm⁻¹ per GPa, were met within 0.4."}, "notes": ["A Grüneisen parameter is −d ln ν/d ln V, and a slope is that times the frequency over the bulk modulus, both at zero pressure and 0 K.", "In our tests, two codes' Grüneisen parameters differed by up to 0.15 for lines above 170 cm⁻¹, and mostly by up to 0.4 for those from 90 to 150, and none under 90 was compared. For a line near 90 cm⁻¹ that pressure softens fast, they were −5.9 and −4.4.", "Polar modes are taken at their transverse frequencies.", "The remaining notes are on the crystal's structure and ground state.", "In our tests on oxides, the gap in r²SCAN with a U missed measured ones by 0.5 eV on average, and was about as often too wide as too narrow.", "r²SCAN+U can choose the wrong magnetic order, or give one to a crystal that really has none.", "With a U, an order of the d orbitals can distort a crystal far more than it really does."], "structure": {"origin_choice": 2, "cell": {"a": 7.503, "b": 7.689, "c": 12.447}, "sites": [["V", "16c", 0, 0, 0], ["Si", "8b", 0.125, 0.125, 0.625], ["O", "8a", 0.125, 0.125, 0.125], ["O", "32h", 0.003, 0.0004, 0.3042]], "relaxed_in": "r²SCAN+U (U = 1 eV on V)", "starting_structure": "a calculated one from the Alexandria database"}, "values": {"highest_mode_slope_cm-1_per_GPa": 6.0, "highest_mode_gruneisen_parameter": 1.18, "least_gruneisen_parameter_of_modes_from_50_cm-1": -7.9, "modes": [{"frequency_cm-1": 103, "symmetry": "B2g", "allowed_in": "Raman", "gruneisen_parameter": -7.9, "slope_cm-1_per_GPa": -4.2, "kinetic_energy_and_motion": "O 97%; turns SiO₄ groups"}, {"frequency_cm-1": 118, "symmetry": "B3u", "allowed_in": "infrared", "gruneisen_parameter": -4.6, "slope_cm-1_per_GPa": -2.8, "kinetic_energy_and_motion": "O 66%, V 32%; turns SiO₄ groups"}, {"frequency_cm-1": 123, "symmetry": "B2u", "allowed_in": "infrared", "gruneisen_parameter": -4.8, "slope_cm-1_per_GPa": -3.0, "kinetic_energy_and_motion": "O 68%, V 30%; turns SiO₄ groups"}, {"frequency_cm-1": 138, "symmetry": "B3g", "allowed_in": "Raman", "gruneisen_parameter": -5.2, "slope_cm-1_per_GPa": -3.7, "kinetic_energy_and_motion": "O 99%; turns SiO₄ groups"}, {"frequency_cm-1": 191, "symmetry": "B1g", "allowed_in": "Raman", "gruneisen_parameter": 0.36, "slope_cm-1_per_GPa": 0.3, "kinetic_energy_and_motion": "O 89%; shifts SiO₄ groups"}, {"frequency_cm-1": 204, "symmetry": "B3u", "allowed_in": "infrared", "gruneisen_parameter": 0.81, "slope_cm-1_per_GPa": 0.8, "kinetic_energy_and_motion": "V 94%"}, {"frequency_cm-1": 208, "symmetry": "B2u", "allowed_in": "infrared", "gruneisen_parameter": 2.62, "slope_cm-1_per_GPa": 2.8, "kinetic_energy_and_motion": "V 98%"}, {"frequency_cm-1": 226, "symmetry": "B1u", "allowed_in": "infrared", "gruneisen_parameter": 0.15, "slope_cm-1_per_GPa": 0.2, "kinetic_energy_and_motion": "V 84%"}, {"frequency_cm-1": 264, "symmetry": "Au", "allowed_in": "neither Raman nor infrared", "gruneisen_parameter": 1.09, "slope_cm-1_per_GPa": 1.5, "kinetic_energy_and_motion": "V 96%"}, {"frequency_cm-1": 266, "symmetry": "B2u", "allowed_in": "infrared", "gruneisen_parameter": 0.16, "slope_cm-1_per_GPa": 0.2, "kinetic_energy_and_motion": "V 54%, O 42%"}, {"frequency_cm-1": 271, "symmetry": "B1u", "allowed_in": "infrared", "gruneisen_parameter": 0.44, "slope_cm-1_per_GPa": 0.6, "kinetic_energy_and_motion": "V 56%, O 34%"}, {"frequency_cm-1": 281, "symmetry": "B3u", "allowed_in": "infrared", "gruneisen_parameter": 0.56, "slope_cm-1_per_GPa": 0.8, "kinetic_energy_and_motion": "V 54%, O 41%"}, {"frequency_cm-1": 287, "symmetry": "B1g", "allowed_in": "Raman", "gruneisen_parameter": 0.38, "slope_cm-1_per_GPa": 0.6, "kinetic_energy_and_motion": "O 91%; turns SiO₄ groups"}, {"frequency_cm-1": 296, "symmetry": "Au", "allowed_in": "neither Raman nor infrared", "gruneisen_parameter": 0.86, "slope_cm-1_per_GPa": 1.3, "kinetic_energy_and_motion": "O 51%, V 49%"}, {"frequency_cm-1": 310, "symmetry": "B3g", "allowed_in": "Raman", "gruneisen_parameter": 1.02, "slope_cm-1_per_GPa": 1.6, "kinetic_energy_and_motion": "O 95%"}, {"frequency_cm-1": 319, "symmetry": "B2g", "allowed_in": "Raman", "gruneisen_parameter": 1.69, "slope_cm-1_per_GPa": 2.8, "kinetic_energy_and_motion": "O 90%"}, {"frequency_cm-1": 333, "symmetry": "Ag", "allowed_in": "Raman", "gruneisen_parameter": -0.41, "slope_cm-1_per_GPa": -0.7, "kinetic_energy_and_motion": "O 100%; bends SiO₄ groups"}, {"frequency_cm-1": 350, "symmetry": "B1u", "allowed_in": "infrared", "gruneisen_parameter": -0.05, "slope_cm-1_per_GPa": -0.1, "kinetic_energy_and_motion": "V 57%, O 38%"}, {"frequency_cm-1": 384, "symmetry": "B2g", "allowed_in": "Raman", "gruneisen_parameter": 1.24, "slope_cm-1_per_GPa": 2.4, "kinetic_energy_and_motion": "O 74%, Si 26%"}, {"frequency_cm-1": 386, "symmetry": "B3u", "allowed_in": "infrared", "gruneisen_parameter": 1.58, "slope_cm-1_per_GPa": 3.1, "kinetic_energy_and_motion": "O 89%; stretches V–O"}, {"frequency_cm-1": 386, "symmetry": "B2u", "allowed_in": "infrared", "gruneisen_parameter": 1.75, "slope_cm-1_per_GPa": 3.5, "kinetic_energy_and_motion": "O 76%; stretches V–O"}, {"frequency_cm-1": 388, "symmetry": "Au", "allowed_in": "neither Raman nor infrared", "gruneisen_parameter": -0.05, "slope_cm-1_per_GPa": -0.1, "kinetic_energy_and_motion": "V 61%, O 39%"}, {"frequency_cm-1": 395, "symmetry": "B1u", "allowed_in": "infrared", "gruneisen_parameter": 1.72, "slope_cm-1_per_GPa": 3.5, "kinetic_energy_and_motion": "O 85%; turns SiO₄ groups"}, {"frequency_cm-1": 399, "symmetry": "B3g", "allowed_in": "Raman", "gruneisen_parameter": 0.99, "slope_cm-1_per_GPa": 2.0, "kinetic_energy_and_motion": "O 60%, Si 40%; shifts SiO₄ groups"}, {"frequency_cm-1": 439, "symmetry": "Ag", "allowed_in": "Raman", "gruneisen_parameter": 0.81, "slope_cm-1_per_GPa": 1.8, "kinetic_energy_and_motion": "O 100%; bends SiO₄ groups"}, {"frequency_cm-1": 440, "symmetry": "Au", "allowed_in": "neither Raman nor infrared", "gruneisen_parameter": 1.01, "slope_cm-1_per_GPa": 2.3, "kinetic_energy_and_motion": "V 86%"}, {"frequency_cm-1": 450, "symmetry": "B3u", "allowed_in": "infrared", "gruneisen_parameter": 1.64, "slope_cm-1_per_GPa": 3.8, "kinetic_energy_and_motion": "O 51%, V 46%; stretches V–O"}, {"frequency_cm-1": 466, "symmetry": "B2u", "allowed_in": "infrared", "gruneisen_parameter": 1.51, "slope_cm-1_per_GPa": 3.6, "kinetic_energy_and_motion": "O 61%, V 39%; stretches V–O"}, {"frequency_cm-1": 508, "symmetry": "Au", "allowed_in": "neither Raman nor infrared", "gruneisen_parameter": 1.12, "slope_cm-1_per_GPa": 2.9, "kinetic_energy_and_motion": "O 94%; bends SiO₄ groups"}, {"frequency_cm-1": 517, "symmetry": "B1g", "allowed_in": "Raman", "gruneisen_parameter": 0.42, "slope_cm-1_per_GPa": 1.1, "kinetic_energy_and_motion": "Si 54%, O 46%; bends SiO₄ groups"}, {"frequency_cm-1": 534, "symmetry": "B1u", "allowed_in": "infrared", "gruneisen_parameter": 0.84, "slope_cm-1_per_GPa": 2.3, "kinetic_energy_and_motion": "Si 39%, V 34%, O 28%; bends SiO₄ groups"}, {"frequency_cm-1": 548, "symmetry": "B1u", "allowed_in": "infrared", "gruneisen_parameter": 2.94, "slope_cm-1_per_GPa": 8.2, "kinetic_energy_and_motion": "O 92%; stretches V–O"}, {"frequency_cm-1": 577, "symmetry": "B3g", "allowed_in": "Raman", "gruneisen_parameter": 0.6, "slope_cm-1_per_GPa": 1.8, "kinetic_energy_and_motion": "O 80%, Si 20%; bends SiO₄ groups"}, {"frequency_cm-1": 581, "symmetry": "B1g", "allowed_in": "Raman", "gruneisen_parameter": 2.25, "slope_cm-1_per_GPa": 6.7, "kinetic_energy_and_motion": "O 100%; stretches V–O"}, {"frequency_cm-1": 586, "symmetry": "B3u", "allowed_in": "infrared", "gruneisen_parameter": 0.73, "slope_cm-1_per_GPa": 2.2, "kinetic_energy_and_motion": "O 44%, Si 35%, V 21%; bends SiO₄ groups"}, {"frequency_cm-1": 594, "symmetry": "B2g", "allowed_in": "Raman", "gruneisen_parameter": 0.53, "slope_cm-1_per_GPa": 1.6, "kinetic_energy_and_motion": "O 73%, Si 27%; bends SiO₄ groups"}, {"frequency_cm-1": 613, "symmetry": "B2u", "allowed_in": "infrared", "gruneisen_parameter": 0.68, "slope_cm-1_per_GPa": 2.1, "kinetic_energy_and_motion": "O 49%, Si 31%, V 20%; bends SiO₄ groups"}, {"frequency_cm-1": 918, "symmetry": "B3g", "allowed_in": "Raman", "gruneisen_parameter": 1.4, "slope_cm-1_per_GPa": 6.6, "kinetic_energy_and_motion": "O 66%, Si 34%; stretches Si–O antisymmetrically"}, {"frequency_cm-1": 919, "symmetry": "B1u", "allowed_in": "infrared", "gruneisen_parameter": 1.43, "slope_cm-1_per_GPa": 6.7, "kinetic_energy_and_motion": "O 71%, Si 29%; stretches Si–O antisymmetrically"}, {"frequency_cm-1": 925, "symmetry": "B2g", "allowed_in": "Raman", "gruneisen_parameter": 1.43, "slope_cm-1_per_GPa": 6.8, "kinetic_energy_and_motion": "O 67%, Si 33%; stretches Si–O antisymmetrically"}, {"frequency_cm-1": 928, "symmetry": "B3u", "allowed_in": "infrared", "gruneisen_parameter": 1.47, "slope_cm-1_per_GPa": 7.0, "kinetic_energy_and_motion": "O 65%, Si 35%; stretches Si–O antisymmetrically"}, {"frequency_cm-1": 928, "symmetry": "B2u", "allowed_in": "infrared", "gruneisen_parameter": 1.49, "slope_cm-1_per_GPa": 7.1, "kinetic_energy_and_motion": "O 65%, Si 35%; stretches Si–O antisymmetrically"}, {"frequency_cm-1": 964, "symmetry": "Au", "allowed_in": "neither Raman nor infrared", "gruneisen_parameter": 1.17, "slope_cm-1_per_GPa": 5.8, "kinetic_energy_and_motion": "O 97%; stretches Si–O symmetrically"}, {"frequency_cm-1": 977, "symmetry": "Ag", "allowed_in": "Raman", "gruneisen_parameter": 1.13, "slope_cm-1_per_GPa": 5.7, "kinetic_energy_and_motion": "O 100%; stretches Si–O symmetrically"}, {"frequency_cm-1": 991, "symmetry": "B1g", "allowed_in": "Raman", "gruneisen_parameter": 1.18, "slope_cm-1_per_GPa": 6.0, "kinetic_energy_and_motion": "O 74%, Si 26%; stretches Si–O antisymmetrically"}], "bulk_modulus_GPa": 196, "percent_change_of_axes_for_1_percent_of_volume": {"a": 0.2, "b": 0.27, "c": 0.53}}, "ground_state": {"method": "r²SCAN+U", "program": "dft", "energy_above_hull_meV_per_atom": 0, "magnetic_order": "antiferromagnetic"}, "notes_on_the_results": {"notes": ["A separate calculation of its harmonic spectrum, by frozen waves, found no imaginary mode at its own wavevectors.", "The remaining notes are on the crystal's structure and ground state.", "The crystal's relaxation began in space group I4_1/amd with 16 atoms in the primitive cell, and didn't keep that symmetry."]}, "run_times": {"this_property": ["r²SCAN+U relaxation in a fixed cell, 8 runs (16 atoms, 200 k-points, spin-polarised): from 27 s (1 step) to 74 s (3 steps) on 16 vCPUs (Intel Xeon), summing to 6.3 min.", "r²SCAN+U finite-difference Γ-point phonons with their ground state, 3 runs (16 atoms, 75 k-points, spin-polarised): 10 to 12 min each on 16 vCPUs (Intel Xeon), summing to 34 min.", "Together these used 11 vCPU-hours."]}}